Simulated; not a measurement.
{"material": "amorphous Zr₀.₉Be₀.₁O₁.₉ on GaN", "family": "amorphous insulators on GaN and silicon carbide", "design": {"channel": "GaN", "host": "Zr", "guest": "Be", "share": 0.1, "nitrogen": 0}, "what": "one periodic stack of amorphous Zr₀.₉Be₀.₁O₁.₉ and GaN(0001), with two interfaces", "formula": "Be4Ga120Zr33H18N120O79", "method": "Quenched from the melt with the learned potential PET-MAD, and partly relaxed in r²SCAN with the channel's inner planes held. The barriers use this stack's line-up, HSE06 edges for the channel, and dielectric-dependent PBE0 edges for the vibrating glass. The channel is two mirrored halves, whose backs are capped with hydrogen and face each other across a gap.", "check_against_measurements": {"summary": "Barriers for holes were compared with 18 photoemission values from three groups, mostly of simple oxides on GaN. A change of insulator within one group's values was 0.63 eV off, against 1.03 eV for predicting no change, but among the metal oxides alone it was hardly better than predicting no change. Barriers for electrons failed the same check (1.6 eV off, no better than no change), and oxynitrides, the interface's own dipole and the other properties are unchecked.", "properties": {"barrier for holes": {"bar": "missed, with an error in a change of 0.63 eV, where 0.5 was allowed and predicting no change gives 1.03", "least_change_taken_as_resolved": "0.65 eV"}}, "failed": {"barrier for electrons": "an error in a change of 1.63 eV, against a bar of 0.50 and 1.60 for predicting no change"}}, "known_limit": "Against 12 measured cases on GaN and SiC, ten of this method's conduction edges were within about 0.8 eV, as often high as low. MgO's was about 3 eV too low, and that of an oxide of Al and Ti 1.5 eV too high. So a change in the barrier for electrons between insulators was no better than predicting none.", "caveats": ["By our own rule, a cell is partly crystallised if its cations' strongest Bragg peak is over half a perfect crystal's. Glassy ones have 0.15 to 0.4 of it, and some lie between.", "The hybrid's gaps of these glasses can miss those of real films by about 2 eV either way. Silica's is 9.9 eV against a measured 8.9 (Afanas'ev and Stesmans, 2000), and MgO's barriers on GaN are 2.3 eV for holes and 0.1 for electrons, against a measured 1.2 and 2.8 (Supardan and colleagues, 2019)."], "against_photoemission": "This very pair wasn't compared. In the check's ZrO₂ on GaN, the insulator's conduction edge over the channel's valence edge is 0.32 eV below one group's measured value, and the barrier for holes is 0.75 eV above one group's measured value. This design may miss by another amount.", "quench_ps": 13.8, "partly_crystallised": false, "strongest_bragg_peak_of_the_cations": 0.312, "barriers_ev": {"electrons": 1.274, "holes": 1.177}, "r2scan_gap_at_one_k_point_ev": 2.331, "largest_force_left_ev_angstrom": 0.202, "structure_from_learned_potential": {"lattice_angstrom": [[9.567, 5.524, 0.0], [-9.567, 5.524, 0.0], [0.0, 0.0, 44.725]], "sites_fractional": [["Ga", 0.0046, 0.5008, 0.6277], ["Ga", 0.1713, 0.8353, 0.6274], ["Ga", 0.0069, 0.0036, 0.6269], ["Ga", 0.1751, 0.3365, 0.6292], ["Ga", 0.3395, 0.6678, 0.6281], ["Ga", 0.3386, 0.1699, 0.6266], ["Ga", 0.5064, 0.5018, 0.6276], ["Ga", 0.6727, 0.834, 0.6269], ["Ga", 0.4998, 0.0007, 0.6271], ["Ga", 0.6743, 0.3353, 0.6262], ["Ga", 0.8382, 0.6701, 0.6259], ["Ga", 0.8358, 0.1654, 0.6272], ["N", 0.1728, 0.6688, 0.6136], ["N", 0.3351, 0.0014, 0.613], ["N", 0.1734, 0.1716, 0.6127], ["N", 0.3392, 0.501, 0.6132], ["N", 0.5053, 0.8358, 0.6135], ["N", 0.5055, 0.3358, 0.6128], ["N", 0.6702, 0.6673, 0.6128], ["N", 0.8387, 0.0002, 0.6127], ["N", 0.6683, 0.1657, 0.6127], ["N", 0.8395, 0.5033, 0.6125], ["N", 0.0062, 0.8362, 0.6127], ["N", 0.0054, 0.3335, 0.6146], ["Ga", 0.1677, 0.6669, 0.5697], ["Ga", 0.3334, 0.0002, 0.5692], ["Ga", 0.1676, 0.1679, 0.5694], ["Ga", 0.3338, 0.4997, 0.5697], ["Ga", 0.5006, 0.8334, 0.5696], ["Ga", 0.5005, 0.3338, 0.5693], ["Ga", 0.6666, 0.6664, 0.5691], ["Ga", 0.8341, 0.9999, 0.5693], ["Ga", 0.6666, 0.1663, 0.5693], ["Ga", 0.8342, 0.5004, 0.5692], ["Ga", 0.0012, 0.8342, 0.5692], ["Ga", 0.0011, 0.3333, 0.5701], ["N", 0.0, 0.5, 0.555], ["N", 0.1667, 0.8333, 0.555], ["N", 0.0, 0.0, 0.555], ["N", 0.1667, 0.3333, 0.555], ["N", 0.3333, 0.6667, 0.555], ["N", 0.3333, 0.1667, 0.555], ["N", 0.5, 0.5, 0.555], ["N", 0.6667, 0.8333, 0.555], ["N", 0.5, 0.0, 0.555], ["N", 0.6667, 0.3333, 0.555], ["N", 0.8333, 0.6667, 0.555], ["N", 0.8333, 0.1667, 0.555], ["Ga", 0.0, 0.5, 0.5112], ["Ga", 0.1667, 0.8333, 0.5112], ["Ga", 0.0, 0.0, 0.5112], ["Ga", 0.1667, 0.3333, 0.5112], ["Ga", 0.3333, 0.6667, 0.5112], ["Ga", 0.3333, 0.1667, 0.5112], ["Ga", 0.5, 0.5, 0.5112], ["Ga", 0.6667, 0.8333, 0.5112], ["Ga", 0.5, 0.0, 0.5112], ["Ga", 0.6667, 0.3333, 0.5112], ["Ga", 0.8333, 0.6667, 0.5112], ["Ga", 0.8333, 0.1667, 0.5112], ["N", 0.1667, 0.6667, 0.4969], ["N", 0.3333, 1.0, 0.4969], ["N", 0.1667, 0.1667, 0.4969], ["N", 0.3333, 0.5, 0.4969], ["N", 0.5, 0.8333, 0.4969], ["N", 0.5, 0.3333, 0.4969], ["N", 0.6667, 0.6667, 0.4969], ["N", 0.8333, 1.0, 0.4969], ["N", 0.6667, 0.1667, 0.4969], ["N", 0.8333, 0.5, 0.4969], ["N", 0.0, 0.8333, 0.4969], ["N", 1.0, 0.3333, 0.4969], ["Ga", 0.1667, 0.6667, 0.4531], ["Ga", 0.3333, 1.0, 0.4531], ["Ga", 0.1667, 0.1667, 0.4531], ["Ga", 0.3333, 0.5, 0.4531], ["Ga", 0.5, 0.8333, 0.4531], ["Ga", 0.5, 0.3333, 0.4531], ["Ga", 0.6667, 0.6667, 0.4531], ["Ga", 0.8333, 1.0, 0.4531], ["Ga", 0.6667, 0.1667, 0.4531], ["Ga", 0.8333, 0.5, 0.4531], ["Ga", 0.0, 0.8333, 0.4531], ["Ga", 1.0, 0.3333, 0.4531], ["N", 0.0, 0.5, 0.4388], ["N", 0.1667, 0.8333, 0.4388], ["N", 0.0, 0.0, 0.4388], ["N", 0.1667, 0.3333, 0.4388], ["N", 0.3333, 0.6667, 0.4388], ["N", 0.3333, 0.1667, 0.4388], ["N", 0.5, 0.5, 0.4388], ["N", 0.6667, 0.8333, 0.4388], ["N", 0.5, 0.0, 0.4388], ["N", 0.6667, 0.3333, 0.4388], ["N", 0.8333, 0.6667, 0.4388], ["N", 0.8333, 0.1667, 0.4388], ["Ga", 0.0, 0.5, 0.3951], ["Ga", 0.1667, 0.8333, 0.3951], ["Ga", 0.0, 0.0, 0.3951], ["Ga", 0.1667, 0.3333, 0.3951], ["Ga", 0.3333, 0.6667, 0.3951], ["Ga", 0.3333, 0.1667, 0.3951], ["Ga", 0.5, 0.5, 0.3951], ["Ga", 0.6667, 0.8333, 0.3951], ["Ga", 0.5, 0.0, 0.3951], ["Ga", 0.6667, 0.3333, 0.3951], ["Ga", 0.8333, 0.6667, 0.3951], ["Ga", 0.8333, 0.1667, 0.3951], ["N", 0.1667, 0.6667, 0.3807], ["N", 0.3333, 1.0, 0.3807], ["N", 0.1667, 0.1667, 0.3807], ["N", 0.3333, 0.5, 0.3807], ["N", 0.5, 0.8333, 0.3807], ["N", 0.5, 0.3333, 0.3807], ["N", 0.6667, 0.6667, 0.3807], ["N", 0.8333, 1.0, 0.3807], ["N", 0.6667, 0.1667, 0.3807], ["N", 0.8333, 0.5, 0.3807], ["N", 0.0, 0.8333, 0.3807], ["N", 1.0, 0.3333, 0.3807], ["H", 0.3333, 1.0, 0.3579], ["H", 0.1667, 0.1667, 0.3579], ["H", 0.3333, 0.5, 0.3579], ["H", 0.5, 0.8333, 0.3579], ["H", 0.6667, 0.6667, 0.3579], ["H", 0.6667, 0.1667, 0.3579], ["H", 0.8333, 0.5, 0.3579], ["H", 0.0, 0.8333, 0.3579], ["H", 1.0, 0.3333, 0.3579], ["Ga", 0.9923, 0.4951, 0.9963], ["Ga", 0.1665, 0.8263, 0.0007], ["Ga", 0.0013, 0.9963, 0.0009], ["Ga", 0.1648, 0.3295, 0.9996], ["Ga", 0.3322, 0.659, 1.0], ["Ga", 0.3349, 0.1663, 0.0005], ["Ga", 0.5, 0.4922, 0.9997], ["Ga", 0.6667, 0.8363, 0.9981], ["Ga", 0.4987, 0.9956, 0.0008], ["Ga", 0.6782, 0.3341, 0.0028], ["Ga", 0.8389, 0.668, 0.9986], ["Ga", 0.8281, 0.1639, 0.9999], ["N", 0.1661, 0.6595, 0.0139], ["N", 0.3326, 0.9979, 0.0139], ["N", 0.1687, 0.1662, 0.0143], ["N", 0.3336, 0.4922, 0.0144], ["N", 0.4981, 0.8281, 0.0139], ["N", 0.5058, 0.3304, 0.0139], ["N", 0.6671, 0.6669, 0.0113], ["N", 0.8322, 0.9971, 0.0141], ["N", 0.663, 0.159, 0.0158], ["N", 0.8388, 0.5074, 0.0159], ["N", 0.0029, 0.8325, 0.0147], ["N", 0.9973, 0.3311, 0.0129], ["Ga", 0.1661, 0.665, 0.0574], ["Ga", 0.3332, 0.9996, 0.0579], ["Ga", 0.1669, 0.1669, 0.058], ["Ga", 0.3331, 0.4988, 0.058], ["Ga", 0.4999, 0.8324, 0.0578], ["Ga", 0.501, 0.3332, 0.0581], ["Ga", 0.6674, 0.6673, 0.0568], ["Ga", 0.8328, 0.9994, 0.0578], ["Ga", 0.6664, 0.1652, 0.0588], ["Ga", 0.8357, 0.5022, 0.0584], ["Ga", 0.0002, 0.8329, 0.058], ["Ga", 0.9996, 0.3339, 0.0571], ["N", 0.0, 0.5, 0.0724], ["N", 0.1667, 0.8333, 0.0724], ["N", 0.0, 0.0, 0.0724], ["N", 0.1667, 0.3333, 0.0724], ["N", 0.3333, 0.6667, 0.0724], ["N", 0.3333, 0.1667, 0.0724], ["N", 0.5, 0.5, 0.0724], ["N", 0.6667, 0.8333, 0.0724], ["N", 0.5, 0.0, 0.0724], ["N", 0.6667, 0.3333, 0.0724], ["N", 0.8333, 0.6667, 0.0724], ["N", 0.8333, 0.1667, 0.0724], ["Ga", 0.0, 0.5, 0.1161], ["Ga", 0.1667, 0.8333, 0.1161], ["Ga", 0.0, 0.0, 0.1161], ["Ga", 0.1667, 0.3333, 0.1161], ["Ga", 0.3333, 0.6667, 0.1161], ["Ga", 0.3333, 0.1667, 0.1161], ["Ga", 0.5, 0.5, 0.1161], ["Ga", 0.6667, 0.8333, 0.1161], ["Ga", 0.5, 0.0, 0.1161], ["Ga", 0.6667, 0.3333, 0.1161], ["Ga", 0.8333, 0.6667, 0.1161], ["Ga", 0.8333, 0.1667, 0.1161], ["N", 0.1667, 0.6667, 0.1305], ["N", 0.3333, 1.0, 0.1305], ["N", 0.1667, 0.1667, 0.1305], ["N", 0.3333, 0.5, 0.1305], ["N", 0.5, 0.8333, 0.1305], ["N", 0.5, 0.3333, 0.1305], ["N", 0.6667, 0.6667, 0.1305], ["N", 0.8333, 1.0, 0.1305], ["N", 0.6667, 0.1667, 0.1305], ["N", 0.8333, 0.5, 0.1305], ["N", 0.0, 0.8333, 0.1305], ["N", 1.0, 0.3333, 0.1305], ["Ga", 0.1667, 0.6667, 0.1742], ["Ga", 0.3333, 1.0, 0.1742], ["Ga", 0.1667, 0.1667, 0.1742], ["Ga", 0.3333, 0.5, 0.1742], ["Ga", 0.5, 0.8333, 0.1742], ["Ga", 0.5, 0.3333, 0.1742], ["Ga", 0.6667, 0.6667, 0.1742], ["Ga", 0.8333, 1.0, 0.1742], ["Ga", 0.6667, 0.1667, 0.1742], ["Ga", 0.8333, 0.5, 0.1742], ["Ga", 0.0, 0.8333, 0.1742], ["Ga", 1.0, 0.3333, 0.1742], ["N", 0.0, 0.5, 0.1885], ["N", 0.1667, 0.8333, 0.1885], ["N", 0.0, 0.0, 0.1885], ["N", 0.1667, 0.3333, 0.1885], ["N", 0.3333, 0.6667, 0.1885], ["N", 0.3333, 0.1667, 0.1885], ["N", 0.5, 0.5, 0.1885], ["N", 0.6667, 0.8333, 0.1885], ["N", 0.5, 0.0, 0.1885], ["N", 0.6667, 0.3333, 0.1885], ["N", 0.8333, 0.6667, 0.1885], ["N", 0.8333, 0.1667, 0.1885], ["Ga", 0.0, 0.5, 0.2323], ["Ga", 0.1667, 0.8333, 0.2323], ["Ga", 0.0, 0.0, 0.2323], ["Ga", 0.1667, 0.3333, 0.2323], ["Ga", 0.3333, 0.6667, 0.2323], ["Ga", 0.3333, 0.1667, 0.2323], ["Ga", 0.5, 0.5, 0.2323], ["Ga", 0.6667, 0.8333, 0.2323], ["Ga", 0.5, 0.0, 0.2323], ["Ga", 0.6667, 0.3333, 0.2323], ["Ga", 0.8333, 0.6667, 0.2323], ["Ga", 0.8333, 0.1667, 0.2323], ["N", 0.1667, 0.6667, 0.2466], ["N", 0.3333, 1.0, 0.2466], ["N", 0.1667, 0.1667, 0.2466], ["N", 0.3333, 0.5, 0.2466], ["N", 0.5, 0.8333, 0.2466], ["N", 0.5, 0.3333, 0.2466], ["N", 0.6667, 0.6667, 0.2466], ["N", 0.8333, 1.0, 0.2466], ["N", 0.6667, 0.1667, 0.2466], ["N", 0.8333, 0.5, 0.2466], ["N", 0.0, 0.8333, 0.2466], ["N", 1.0, 0.3333, 0.2466], ["H", 0.3333, 1.0, 0.2694], ["H", 0.1667, 0.1667, 0.2694], ["H", 0.3333, 0.5, 0.2694], ["H", 0.5, 0.8333, 0.2694], ["H", 0.6667, 0.6667, 0.2694], ["H", 0.6667, 0.1667, 0.2694], ["H", 0.8333, 0.5, 0.2694], ["H", 0.0, 0.8333, 0.2694], ["H", 1.0, 0.3333, 0.2694], ["O", 0.3562, 0.3418, 0.7176], ["O", 0.0457, 0.1839, 0.7258], ["O", 0.553, 0.3763, 0.791], ["Zr", 0.954, 0.7551, 0.757], ["O", 0.3124, 0.122, 0.7948], ["O", 0.3479, 0.1737, 0.9584], ["O", 0.1386, 0.7458, 0.846], ["O", 0.4219, 0.0651, 0.8978], ["Zr", 0.0032, 0.2893, 0.8696], ["O", 0.899, 0.7353, 0.8903], ["Zr", 0.0127, 0.6893, 0.9292], ["O", 0.5829, 0.2902, 0.9291], ["Zr", 0.9841, 0.1424, 0.9368], ["O", 0.1414, 0.3188, 0.9572], ["Zr", 0.6531, 0.9964, 0.6899], ["O", 0.0489, 0.5395, 0.9559], ["Zr", 0.1358, 0.1478, 0.8081], ["O", 0.3826, 0.5912, 0.8455], ["O", 0.5047, 0.9965, 0.9586], ["Zr", 0.0037, 0.5664, 0.815], ["O", 0.3737, 0.9296, 0.7734], ["O", 0.9147, 0.3572, 0.7408], ["O", 0.0706, 0.4755, 0.847], ["O", 0.4976, 0.7524, 0.7733], ["O", 0.171, 0.8323, 0.6701], ["O", 0.1857, 0.8292, 0.9593], ["Zr", 0.751, 0.7479, 0.7013], ["O", 0.6477, 0.1662, 0.7821], ["O", 0.9893, 0.1947, 0.7824], ["O", 0.9366, 0.8808, 0.7228], ["O", 0.103, 0.7541, 0.7865], ["O", 0.1349, 0.7576, 0.7278], ["Zr", 0.9039, 0.0174, 0.7517], ["Zr", 0.5187, 0.7788, 0.8243], ["Zr", 0.5273, 0.3349, 0.6908], ["O", 0.8481, 0.5603, 0.7799], ["O", 0.9971, 0.0772, 0.8949], ["O", 0.4981, 0.4714, 0.9574], ["Zr", 0.579, 0.0608, 0.8697], ["O", 0.3549, 0.1784, 0.6688], ["Zr", 0.2766, 0.7141, 0.7635], ["O", 0.8046, 0.1219, 0.958], ["O", 0.8023, 0.1352, 0.6671], ["O", 0.3858, 0.6065, 0.9056], ["Zr", 0.7564, 0.3528, 0.7613], ["Zr", 0.3693, 0.5309, 0.6977], ["O", 0.9915, 0.1606, 0.836], ["Zr", 0.572, 0.9806, 0.7588], ["O", 0.4127, 0.8379, 0.7245], ["Zr", 0.6939, 0.5832, 0.8072], ["O", 0.855, 0.6978, 0.6672], ["O", 0.623, 0.103, 0.723], ["Zr", 0.3179, 0.9277, 0.7038], ["Be", 0.4965, 0.237, 0.8983], ["O", 0.8359, 0.5811, 0.837], ["O", 0.6701, 0.7323, 0.8245], ["Zr", 0.0944, 0.3668, 0.7541], ["Zr", 0.7667, 0.2903, 0.9292], ["Zr", 0.338, 0.0063, 0.9378], ["Zr", 0.1834, 0.4999, 0.9304], ["O", 0.1581, 0.641, 0.9045], ["Zr", 0.9964, 0.6596, 0.6907], ["O", 0.2125, 0.3441, 0.6708], ["Zr", 0.7388, 0.5334, 0.8788], ["Zr", 0.0416, 0.9302, 0.879], ["O", 0.7382, 0.7166, 0.7674], ["O", 0.294, 0.0821, 0.7245], ["O", 0.5591, 0.6394, 0.7226], ["O", 0.5837, 0.3304, 0.7345], ["O", 0.8757, 0.676, 0.9583], ["O", 0.5664, 0.4712, 0.8459], ["O", 0.7967, 0.209, 0.8578], ["O", 0.0186, 0.9628, 0.7781], ["O", 0.1214, 0.98, 0.837], ["Be", 0.6445, 0.998, 0.9441], ["O", 0.8421, 0.6169, 0.7214], ["O", 0.1943, 0.3897, 0.8897], ["O", 0.0012, 0.0069, 0.9602], ["O", 0.3482, 0.6231, 0.9596], ["O", 0.5249, 0.5018, 0.6702], ["O", 0.6724, 0.3392, 0.6669], ["O", 0.6046, 0.5866, 0.8992], ["O", 0.6814, 0.8317, 0.6688], ["O", 0.7472, 0.9971, 0.7794], ["O", 0.6365, 0.989, 0.8302], ["O", 0.8641, 0.3599, 0.8032], ["Zr", 0.1743, 0.166, 0.6946], ["O", 0.1253, 0.5272, 0.7822], ["Zr", 0.3882, 0.2528, 0.7571], ["Zr", 0.5312, 0.6487, 0.9359], ["O", 0.6674, 0.0744, 0.9114], ["O", 0.1508, 0.907, 0.9099], ["O", 0.7869, 0.3463, 0.9704], ["O", 0.4481, 0.8418, 0.8666], ["O", 0.4329, 0.0605, 0.8372], ["Zr", 0.2617, 0.9125, 0.8151], ["Be", 0.4589, 0.3224, 0.939], ["Be", 0.601, 0.7162, 0.7545], ["O", 0.0424, 0.0323, 0.6669], ["O", 0.8489, 0.4862, 0.9076], ["O", 0.2496, 0.3037, 0.7741], ["O", 0.6421, 0.844, 0.9546], ["O", 0.5978, 0.2817, 0.8691], ["O", 0.3998, 0.3079, 0.904], ["Zr", 0.3996, 0.4554, 0.8759], ["O", 0.3552, 0.6506, 0.6683], ["O", 0.2992, 0.2761, 0.8408], ["O", 0.252, 0.5396, 0.7325], ["O", 0.0029, 0.5167, 0.6684], ["Zr", 0.4663, 0.2599, 0.8305], ["Zr", 0.2557, 0.6663, 0.8645], ["Zr", 0.8129, 0.1575, 0.812], ["O", 0.9611, 0.3099, 0.9143], ["O", 0.7186, 0.9137, 0.725], ["O", 0.3211, 0.7527, 0.8123], ["O", 0.4745, 0.9786, 0.6692]]}, "structure_after_r2scan": {"lattice_angstrom": [[9.567, 5.524, 0.0], [-9.567, 5.524, 0.0], [0.0, 0.0, 44.725]], "sites_fractional": [["Ga", 0.0028, 0.5041, 0.6285], ["Ga", 0.1695, 0.8368, 0.6284], ["Ga", 0.0055, 0.0049, 0.6274], ["Ga", 0.1734, 0.3385, 0.629], ["Ga", 0.3376, 0.6698, 0.6276], ["Ga", 0.3368, 0.1706, 0.6275], ["Ga", 0.505, 0.5053, 0.6282], ["Ga", 0.6706, 0.8374, 0.6266], ["Ga", 0.4973, 0.0008, 0.6247], ["Ga", 0.6718, 0.3367, 0.6268], ["Ga", 0.836, 0.6723, 0.6256], ["Ga", 0.8362, 0.1699, 0.6273], ["N", 0.1707, 0.6709, 0.6138], ["N", 0.3318, 0.0029, 0.6128], ["N", 0.1724, 0.173, 0.6131], ["N", 0.3382, 0.5028, 0.6132], ["N", 0.5034, 0.836, 0.6125], ["N", 0.5031, 0.3377, 0.6134], ["N", 0.6683, 0.6701, 0.6128], ["N", 0.8381, 0.0035, 0.6129], ["N", 0.6677, 0.1683, 0.6126], ["N", 0.8369, 0.5045, 0.6128], ["N", 0.0053, 0.838, 0.6128], ["N", 0.005, 0.3377, 0.6146], ["Ga", 0.1672, 0.6674, 0.5699], ["Ga", 0.3322, 0.0002, 0.5691], ["Ga", 0.1677, 0.168, 0.5696], ["Ga", 0.3339, 0.4999, 0.5697], ["Ga", 0.5002, 0.833, 0.5691], ["Ga", 0.5001, 0.334, 0.5697], ["Ga", 0.6663, 0.6667, 0.5691], ["Ga", 0.8342, 0.0005, 0.5694], ["Ga", 0.6671, 0.1672, 0.5691], ["Ga", 0.834, 0.5005, 0.5693], ["Ga", 0.0014, 0.8345, 0.5693], ["Ga", 0.0013, 0.3343, 0.5701], ["N", 0.0, 0.5, 0.555], ["N", 0.1667, 0.8333, 0.555], ["N", 0.0, 0.0, 0.555], ["N", 0.1667, 0.3333, 0.555], ["N", 0.3333, 0.6667, 0.555], ["N", 0.3333, 0.1667, 0.555], ["N", 0.5, 0.5, 0.555], ["N", 0.6667, 0.8333, 0.555], ["N", 0.5, 0.0, 0.555], ["N", 0.6667, 0.3333, 0.555], ["N", 0.8333, 0.6667, 0.555], ["N", 0.8333, 0.1667, 0.555], ["Ga", 0.0, 0.5, 0.5112], ["Ga", 0.1667, 0.8333, 0.5112], ["Ga", 0.0, 0.0, 0.5112], ["Ga", 0.1667, 0.3333, 0.5112], ["Ga", 0.3333, 0.6667, 0.5112], ["Ga", 0.3333, 0.1667, 0.5112], ["Ga", 0.5, 0.5, 0.5112], ["Ga", 0.6667, 0.8333, 0.5112], ["Ga", 0.5, 0.0, 0.5112], ["Ga", 0.6667, 0.3333, 0.5112], ["Ga", 0.8333, 0.6667, 0.5112], ["Ga", 0.8333, 0.1667, 0.5112], ["N", 0.1667, 0.6667, 0.4969], ["N", 0.3333, 1.0, 0.4969], ["N", 0.1667, 0.1667, 0.4969], ["N", 0.3333, 0.5, 0.4969], ["N", 0.5, 0.8333, 0.4969], ["N", 0.5, 0.3333, 0.4969], ["N", 0.6667, 0.6667, 0.4969], ["N", 0.8333, 1.0, 0.4969], ["N", 0.6667, 0.1667, 0.4969], ["N", 0.8333, 0.5, 0.4969], ["N", 0.0, 0.8333, 0.4969], ["N", 1.0, 0.3333, 0.4969], ["Ga", 0.1667, 0.6667, 0.4531], ["Ga", 0.3333, 1.0, 0.4531], ["Ga", 0.1667, 0.1667, 0.4531], ["Ga", 0.3333, 0.5, 0.4531], ["Ga", 0.5, 0.8333, 0.4531], ["Ga", 0.5, 0.3333, 0.4531], ["Ga", 0.6667, 0.6667, 0.4531], ["Ga", 0.8333, 1.0, 0.4531], ["Ga", 0.6667, 0.1667, 0.4531], ["Ga", 0.8333, 0.5, 0.4531], ["Ga", 0.0, 0.8333, 0.4531], ["Ga", 1.0, 0.3333, 0.4531], ["N", 0.0, 0.5, 0.4388], ["N", 0.1667, 0.8333, 0.4388], ["N", 0.0, 0.0, 0.4388], ["N", 0.1667, 0.3333, 0.4388], ["N", 0.3333, 0.6667, 0.4388], ["N", 0.3333, 0.1667, 0.4388], ["N", 0.5, 0.5, 0.4388], ["N", 0.6667, 0.8333, 0.4388], ["N", 0.5, 0.0, 0.4388], ["N", 0.6667, 0.3333, 0.4388], ["N", 0.8333, 0.6667, 0.4388], ["N", 0.8333, 0.1667, 0.4388], ["Ga", 0.0, 0.5, 0.3951], ["Ga", 0.1667, 0.8333, 0.3951], ["Ga", 0.0, 0.0, 0.3951], ["Ga", 0.1667, 0.3333, 0.3951], ["Ga", 0.3333, 0.6667, 0.3951], ["Ga", 0.3333, 0.1667, 0.3951], ["Ga", 0.5, 0.5, 0.3951], ["Ga", 0.6667, 0.8333, 0.3951], ["Ga", 0.5, 0.0, 0.3951], ["Ga", 0.6667, 0.3333, 0.3951], ["Ga", 0.8333, 0.6667, 0.3951], ["Ga", 0.8333, 0.1667, 0.3951], ["N", 0.1667, 0.6667, 0.3807], ["N", 0.3333, 1.0, 0.3807], ["N", 0.1667, 0.1667, 0.3807], ["N", 0.3333, 0.5, 0.3807], ["N", 0.5, 0.8333, 0.3807], ["N", 0.5, 0.3333, 0.3807], ["N", 0.6667, 0.6667, 0.3807], ["N", 0.8333, 1.0, 0.3807], ["N", 0.6667, 0.1667, 0.3807], ["N", 0.8333, 0.5, 0.3807], ["N", 0.0, 0.8333, 0.3807], ["N", 1.0, 0.3333, 0.3807], ["H", 0.3333, 1.0, 0.3579], ["H", 0.1667, 0.1667, 0.3579], ["H", 0.3333, 0.5, 0.3579], ["H", 0.5, 0.8333, 0.3579], ["H", 0.6667, 0.6667, 0.3579], ["H", 0.6667, 0.1667, 0.3579], ["H", 0.8333, 0.5, 0.3579], ["H", 0.0, 0.8333, 0.3579], ["H", 1.0, 0.3333, 0.3579], ["Ga", 0.9904, 0.4955, 0.9971], ["Ga", 0.1619, 0.8254, 0.0011], ["Ga", 0.997, 0.9961, 0.0009], ["Ga", 0.1594, 0.3272, 0.9988], ["Ga", 0.3274, 0.6575, 0.0002], ["Ga", 0.3309, 0.1659, 0.0006], ["Ga", 0.4956, 0.4913, 1.0], ["Ga", 0.6623, 0.8352, 0.9979], ["Ga", 0.494, 0.9945, 0.0009], ["Ga", 0.6733, 0.3321, 0.0032], ["Ga", 0.8338, 0.666, 0.9992], ["Ga", 0.823, 0.1619, 0.9991], ["N", 0.1629, 0.6592, 0.0143], ["N", 0.3287, 0.9974, 0.0142], ["N", 0.1649, 0.1657, 0.0142], ["N", 0.3286, 0.4901, 0.0143], ["N", 0.4941, 0.827, 0.0139], ["N", 0.5021, 0.3298, 0.0141], ["N", 0.6627, 0.6659, 0.0117], ["N", 0.828, 0.9962, 0.014], ["N", 0.6593, 0.1571, 0.016], ["N", 0.8353, 0.5051, 0.016], ["N", 0.9986, 0.8317, 0.0148], ["N", 0.9929, 0.3292, 0.0127], ["Ga", 0.1659, 0.6651, 0.0577], ["Ga", 0.3329, 0.9996, 0.058], ["Ga", 0.1664, 0.1671, 0.0579], ["Ga", 0.3322, 0.4983, 0.0578], ["Ga", 0.4994, 0.8324, 0.0577], ["Ga", 0.5005, 0.333, 0.0582], ["Ga", 0.6668, 0.6673, 0.0569], ["Ga", 0.8321, 0.9994, 0.0576], ["Ga", 0.6662, 0.1649, 0.0587], ["Ga", 0.8353, 0.502, 0.0585], ["Ga", 0.9998, 0.833, 0.0581], ["Ga", 0.9989, 0.3333, 0.057], ["N", 0.0, 0.5, 0.0724], ["N", 0.1667, 0.8333, 0.0724], ["N", 0.0, 0.0, 0.0724], ["N", 0.1667, 0.3333, 0.0724], ["N", 0.3333, 0.6667, 0.0724], ["N", 0.3333, 0.1667, 0.0724], ["N", 0.5, 0.5, 0.0724], ["N", 0.6667, 0.8333, 0.0724], ["N", 0.5, 0.0, 0.0724], ["N", 0.6667, 0.3333, 0.0724], ["N", 0.8333, 0.6667, 0.0724], ["N", 0.8333, 0.1667, 0.0724], ["Ga", 0.0, 0.5, 0.1161], ["Ga", 0.1667, 0.8333, 0.1161], ["Ga", 0.0, 0.0, 0.1161], ["Ga", 0.1667, 0.3333, 0.1161], ["Ga", 0.3333, 0.6667, 0.1161], ["Ga", 0.3333, 0.1667, 0.1161], ["Ga", 0.5, 0.5, 0.1161], ["Ga", 0.6667, 0.8333, 0.1161], ["Ga", 0.5, 0.0, 0.1161], ["Ga", 0.6667, 0.3333, 0.1161], ["Ga", 0.8333, 0.6667, 0.1161], ["Ga", 0.8333, 0.1667, 0.1161], ["N", 0.1667, 0.6667, 0.1305], ["N", 0.3333, 1.0, 0.1305], ["N", 0.1667, 0.1667, 0.1305], ["N", 0.3333, 0.5, 0.1305], ["N", 0.5, 0.8333, 0.1305], ["N", 0.5, 0.3333, 0.1305], ["N", 0.6667, 0.6667, 0.1305], ["N", 0.8333, 1.0, 0.1305], ["N", 0.6667, 0.1667, 0.1305], ["N", 0.8333, 0.5, 0.1305], ["N", 0.0, 0.8333, 0.1305], ["N", 1.0, 0.3333, 0.1305], ["Ga", 0.1667, 0.6667, 0.1742], ["Ga", 0.3333, 1.0, 0.1742], ["Ga", 0.1667, 0.1667, 0.1742], ["Ga", 0.3333, 0.5, 0.1742], ["Ga", 0.5, 0.8333, 0.1742], ["Ga", 0.5, 0.3333, 0.1742], ["Ga", 0.6667, 0.6667, 0.1742], ["Ga", 0.8333, 1.0, 0.1742], ["Ga", 0.6667, 0.1667, 0.1742], ["Ga", 0.8333, 0.5, 0.1742], ["Ga", 0.0, 0.8333, 0.1742], ["Ga", 1.0, 0.3333, 0.1742], ["N", 0.0, 0.5, 0.1885], ["N", 0.1667, 0.8333, 0.1885], ["N", 0.0, 0.0, 0.1885], ["N", 0.1667, 0.3333, 0.1885], ["N", 0.3333, 0.6667, 0.1885], ["N", 0.3333, 0.1667, 0.1885], ["N", 0.5, 0.5, 0.1885], ["N", 0.6667, 0.8333, 0.1885], ["N", 0.5, 0.0, 0.1885], ["N", 0.6667, 0.3333, 0.1885], ["N", 0.8333, 0.6667, 0.1885], ["N", 0.8333, 0.1667, 0.1885], ["Ga", 0.0, 0.5, 0.2323], ["Ga", 0.1667, 0.8333, 0.2323], ["Ga", 0.0, 0.0, 0.2323], ["Ga", 0.1667, 0.3333, 0.2323], ["Ga", 0.3333, 0.6667, 0.2323], ["Ga", 0.3333, 0.1667, 0.2323], ["Ga", 0.5, 0.5, 0.2323], ["Ga", 0.6667, 0.8333, 0.2323], ["Ga", 0.5, 0.0, 0.2323], ["Ga", 0.6667, 0.3333, 0.2323], ["Ga", 0.8333, 0.6667, 0.2323], ["Ga", 0.8333, 0.1667, 0.2323], ["N", 0.1667, 0.6667, 0.2466], ["N", 0.3333, 1.0, 0.2466], ["N", 0.1667, 0.1667, 0.2466], ["N", 0.3333, 0.5, 0.2466], ["N", 0.5, 0.8333, 0.2466], ["N", 0.5, 0.3333, 0.2466], ["N", 0.6667, 0.6667, 0.2466], ["N", 0.8333, 1.0, 0.2466], ["N", 0.6667, 0.1667, 0.2466], ["N", 0.8333, 0.5, 0.2466], ["N", 0.0, 0.8333, 0.2466], ["N", 1.0, 0.3333, 0.2466], ["H", 0.3333, 1.0, 0.2694], ["H", 0.1667, 0.1667, 0.2694], ["H", 0.3333, 0.5, 0.2694], ["H", 0.5, 0.8333, 0.2694], ["H", 0.6667, 0.6667, 0.2694], ["H", 0.6667, 0.1667, 0.2694], ["H", 0.8333, 0.5, 0.2694], ["H", 0.0, 0.8333, 0.2694], ["H", 1.0, 0.3333, 0.2694], ["O", 0.3452, 0.3483, 0.7171], ["O", 0.0274, 0.1856, 0.7253], ["O", 0.5336, 0.3802, 0.7911], ["Zr", 0.9288, 0.758, 0.7568], ["O", 0.2925, 0.1277, 0.7944], ["O", 0.3406, 0.1723, 0.9586], ["O", 0.1215, 0.7748, 0.8504], ["O", 0.4054, 0.0692, 0.8982], ["Zr", 0.9821, 0.3048, 0.8684], ["O", 0.8839, 0.7236, 0.8919], ["Zr", 0.9984, 0.683, 0.9296], ["O", 0.5723, 0.2975, 0.9277], ["Zr", 0.9723, 0.1332, 0.9346], ["O", 0.1291, 0.313, 0.9565], ["Zr", 0.6506, 0.0125, 0.6876], ["O", 0.0363, 0.5339, 0.9565], ["Zr", 0.1124, 0.1526, 0.808], ["O", 0.355, 0.5945, 0.8461], ["O", 0.4949, 0.996, 0.9588], ["Zr", 0.9787, 0.572, 0.8146], ["O", 0.3561, 0.9299, 0.7753], ["O", 0.8842, 0.3515, 0.7402], ["O", 0.0467, 0.4917, 0.8477], ["O", 0.4695, 0.7535, 0.7733], ["O", 0.1667, 0.8387, 0.6711], ["O", 0.1757, 0.8256, 0.96], ["Zr", 0.7266, 0.7368, 0.6996], ["O", 0.6304, 0.1668, 0.7786], ["O", 0.9628, 0.197, 0.7817], ["O", 0.897, 0.8776, 0.7227], ["O", 0.0763, 0.7616, 0.7882], ["O", 0.0904, 0.7446, 0.7315], ["Zr", 0.8774, 0.0211, 0.7516], ["Zr", 0.4877, 0.7798, 0.8235], ["Zr", 0.521, 0.342, 0.6914], ["O", 0.8264, 0.5676, 0.7801], ["O", 0.9836, 0.0512, 0.8951], ["O", 0.4876, 0.4708, 0.9578], ["Zr", 0.5588, 0.0629, 0.8696], ["O", 0.3518, 0.1747, 0.6701], ["Zr", 0.2393, 0.7183, 0.7628], ["O", 0.7936, 0.1143, 0.9575], ["O", 0.8096, 0.1549, 0.6677], ["O", 0.3658, 0.5974, 0.9062], ["Zr", 0.7364, 0.362, 0.7619], ["Zr", 0.3494, 0.5333, 0.6984], ["O", 0.9744, 0.1773, 0.8354], ["Zr", 0.5454, 0.9763, 0.7568], ["O", 0.3659, 0.8291, 0.725], ["Zr", 0.67, 0.5876, 0.8081], ["O", 0.8461, 0.7042, 0.6666], ["O", 0.5502, 0.0831, 0.7178], ["Zr", 0.3325, 0.9597, 0.7012], ["Be", 0.4782, 0.2394, 0.898], ["O", 0.8152, 0.5869, 0.8375], ["O", 0.6364, 0.7315, 0.825], ["Zr", 0.0689, 0.3683, 0.7533], ["Zr", 0.7503, 0.2846, 0.9289], ["Zr", 0.3246, 0.0021, 0.9382], ["Zr", 0.1676, 0.4926, 0.9305], ["O", 0.1397, 0.6338, 0.905], ["Zr", 0.9848, 0.6666, 0.6914], ["O", 0.2059, 0.346, 0.6705], ["Zr", 0.7184, 0.527, 0.88], ["Zr", 0.0322, 0.9102, 0.8777], ["O", 0.7059, 0.7126, 0.7681], ["O", 0.2707, 0.0863, 0.7251], ["O", 0.5376, 0.6504, 0.7225], ["O", 0.5661, 0.3332, 0.735], ["O", 0.8639, 0.6713, 0.959], ["O", 0.5449, 0.4731, 0.8461], ["O", 0.7731, 0.2099, 0.8574], ["O", 0.9907, 0.9635, 0.7773], ["O", 0.099, 0.9886, 0.8349], ["Be", 0.6328, 0.9952, 0.944], ["O", 0.8136, 0.6162, 0.72], ["O", 0.1707, 0.3811, 0.8888], ["O", 0.9939, 0.0086, 0.9606], ["O", 0.3335, 0.6187, 0.9599], ["O", 0.5253, 0.5139, 0.6712], ["O", 0.6631, 0.3407, 0.6675], ["O", 0.5907, 0.5884, 0.8993], ["O", 0.674, 0.8446, 0.6685], ["O", 0.7207, 0.9947, 0.7799], ["O", 0.6086, 0.9913, 0.8293], ["O", 0.8353, 0.3643, 0.8041], ["Zr", 0.161, 0.169, 0.6958], ["O", 0.093, 0.5277, 0.7811], ["Zr", 0.3683, 0.2584, 0.7574], ["Zr", 0.5163, 0.6454, 0.936], ["O", 0.6496, 0.0699, 0.9112], ["O", 0.1381, 0.8966, 0.9109], ["O", 0.7706, 0.3384, 0.9697], ["O", 0.4288, 0.8452, 0.8673], ["O", 0.4091, 0.064, 0.8377], ["Zr", 0.2373, 0.9211, 0.8154], ["Be", 0.4468, 0.3242, 0.9387], ["Be", 0.572, 0.7135, 0.7555], ["O", 0.0383, 0.0333, 0.6673], ["O", 0.8351, 0.4784, 0.9069], ["O", 0.2262, 0.3074, 0.7736], ["O", 0.6293, 0.8396, 0.9548], ["O", 0.5778, 0.2837, 0.8687], ["O", 0.3839, 0.3125, 0.9042], ["Zr", 0.3774, 0.456, 0.8752], ["O", 0.348, 0.6538, 0.6678], ["O", 0.279, 0.2809, 0.8402], ["O", 0.2256, 0.5374, 0.7316], ["O", 0.9962, 0.5263, 0.669], ["Zr", 0.4449, 0.2631, 0.8304], ["Zr", 0.2339, 0.6783, 0.8647], ["Zr", 0.7856, 0.1585, 0.8113], ["O", 0.9431, 0.3012, 0.9139], ["O", 0.6889, 0.9377, 0.7257], ["O", 0.2795, 0.7454, 0.8142], ["O", 0.4711, 0.9761, 0.6659]]}, "definitions": "The barrier for holes is the channel's valence edge less the insulator's, and that for electrons is the insulator's conduction edge less the channel's. By our own rule, the glass's valence edge passes over one filled level for every 20 anions, which in oxides usually puts it 0.2 to 0.7 eV under the highest, and with nitrogen can put it further. Its conduction edge passes over up to as many empty levels that are spread over fewer than ten atoms.", "run_times": ["r²SCAN and HSE06 on the channel's crystal (4 atoms): 11 s on 16 vCPUs (Intel Xeon).", "melt, quench and vibrations of the glass with PET-MAD, 6 runs (104 atoms): 882 to 2,017 s each on 4 vCPUs (AMD EPYC, Intel Xeon).", "r²SCAN relaxation of the glass in the DFT code, 6 runs (104 atoms): 118 to 495 s each on 16 vCPUs (AMD EPYC, Intel Xeon).", "levels of the glass in the DFT code, once with HSE06 and twice with dielectric-dependent PBE0, 6 runs (104 atoms): 211 to 685 s each on 16 vCPUs (AMD EPYC, Intel Xeon).", "melt and quench of the insulator on the channel with PET-MAD, 10 runs (284 atoms): 765 to 1,782 s each on 16 vCPUs (AMD EPYC, Intel Xeon).", "r²SCAN relaxation of the stack in the DFT code, 10 runs (374 atoms): 392 to 800 s each on 16 vCPUs (AMD EPYC, Intel Xeon)."]}